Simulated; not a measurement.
{"formula": "Ba2PdAg3Sn4", "space_group": "P-4m2", "property": "plasma frequency and Fermi velocity", "method": {"name": "r²SCAN", "program": "The DFT code and BoltzTraP2 26.3.1", "known_error": "In our tests on 28 metals, its plasma frequencies missed the measured ones by 13% in the median and were mostly too high, most of all in the magnets Fe and FeSn, at 1.7 and 2.6 times the measured."}, "notes": ["BoltzTraP2 interpolated the bands from 1260 irreducible k-points. The sums over the Fermi surface are at 300 K, without spin–orbit coupling. The plasma frequency is Drude's, unscreened. All electrons are taken to have one mean free path λ, which isn't calculated. Correlations that make electrons heavier are left out."], "structure": {"cell": {"a": 4.823, "c": 11.322}, "sites": [["Ba", "2g", 0, 0.5, 0.243], ["Pd", "1a", 0, 0, 0], ["Ag", "1b", 0.5, 0.5, 0], ["Ag", "2g", 0, 0.5, 0.6376], ["Sn", "1c", 0.5, 0.5, 0.5], ["Sn", "1d", 0, 0, 0.5], ["Sn", "2g", 0, 0.5, 0.8851]], "relaxed_in": "r²SCAN", "starting_structure": "a calculated one from the Alexandria database"}, "values": {"plasma_frequency_eV": 4.56, "rms_fermi_velocity_1e5_m_per_s": 6.76, "resistivity_times_mean_free_path_1e-16_ohm_m2": 16.9, "lowest_plasma_frequency_eV": 2.37, "highest_plasma_frequency_eV": 5.33, "resistivity_times_mean_free_path_along_best_axis_1e-16_ohm_m2": 12.6, "resistivity_times_mean_free_path_along_worst_axis_1e-16_ohm_m2": 52.0}, "ground_state": {"method": "r²SCAN", "program": "dft", "energy_above_hull_meV_per_atom": 38, "magnetic_order": "none"}, "notes_on_the_results": {"notes": ["The plasma frequency is 5.33 eV in the ab plane and 2.37 along c, with a root mean square of 4.56. On their own k-mesh, these sums have 0.46 states per eV and atom at the Fermi level.", "The resistivity times λ is 12.6 × 10⁻¹⁶ Ω m² in the ab plane and 52.0 along c, with a harmonic mean of 16.9."]}, "run_times": {"this_property": ["r²SCAN single point with band energies (10 atoms, 192 k-points, bands at 40 k-points): 28 s on 4 vCPUs (AMD EPYC).", "r²SCAN single point with band energies, 8 runs (10 atoms, 192 k-points): from 18 s (bands at 90 k-points) to 66 s (bands at 1,260 k-points) on 16 vCPUs (AMD EPYC), summing to 5.2 min.", "BoltzTraP2, band interpolation and Boltzmann transport, 5 runs (10 atoms, 6 bands): from 4 s (40 irreducible k-points) to 17 s (1,260 irreducible k-points) on 4 vCPUs (AMD EPYC), summing to 39 s.", "Together these used 88 vCPU-minutes."]}}